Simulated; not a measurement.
{"formula": "Sr4CoMn2O9", "space_group": "P1", "property": "orbital make-up of the electronic states", "method": {"name": "r²SCAN+U (U = 2.3 eV on Co and 1.7 eV on Mn), with Löwdin's projections of the states", "program": "our DFT code", "known_error": "In our tests on eleven compounds of Cr to Ni, VASP's U, which acts on other orbitals than our DFT code's, gave the d states 1 to 9 points more of the valence edge, in one made the lowest empty state another band's, and moved the d states' centre up by up to 0.4 eV and the anion's p down by up to 0.6 in the five where those were compared, while another choice of orbitals often changes a share by 10 to 60% of itself."}, "notes": ["Our DFT code projects the states on free atoms' orbitals, made orthogonal by Löwdin's method, and our own script averages over energy, so counts and shares are approximate.", "A shell's centre is the mean energy of the middle 80% of its filled states, over all its element's atoms, and its marks are the means around their 10% and 90% points. Its count includes its share of the bonds, so a formally empty shell has one too.", "What a shell has below the lowest energy that is counted, as in the 2s bands of N, O and F, is left out, so its count can be short.", "Energies are from the valence-band top, and states are counted down to −12 eV. A shell may have gaps between its marks, so its centre is a mean and needn't be a level. Weight in a distant band can pull a mark far out, and the centre too.", "The U lowers the filled states of the shell that it acts on and raises the empty ones, so these figures depend on its size.", "The shares of the highest filled and the lowest empty state are means over any states that are degenerate with them. Those within 0.3 eV can differ, since a flatter band nearby can outweigh that state.", "The rest of the states lies in shells that aren't named, such as most elements' outer s, or in no orbital, as between the atoms. Most metals' empty p shells aren't projected on, so their neighbours' counts and shares take in part of that weight.", "The empty d shell of Sr is projected on for the shares, and not for the counts.", "The d shell of Sr is wide enough to take in part of the neighbours' states, so its weight in the filled states can be too high.", "The remaining notes are on the crystal's structure and ground state.", "In our tests on oxides, the gap in r²SCAN with a U missed measured ones by 0.5 eV on average, and was about as often too wide as too narrow.", "r²SCAN+U can choose the wrong magnetic order, or give one to a crystal that really has none.", "With a U, an order of the d orbitals can distort a crystal far more than it really does."], "caution": "The crystal's structure or ground state is in some doubt; see the notes after the results.", "values": {"filled_shells": {"Co 3d": {"electrons_per_atom": 7.2, "centre_eV": -2.76, "lower_mark_eV": -4.7, "upper_mark_eV": -0.3}, "Mn 3d": {"electrons_per_atom": 4.8, "centre_eV": -3.95, "lower_mark_eV": -5.7, "upper_mark_eV": -1.2}, "O 2p": {"electrons_per_atom": 5.2, "centre_eV": -2.45, "lower_mark_eV": -4.6, "upper_mark_eV": -0.8}}, "shares_within_0.3_eV_of_the_valence_band_top_percent": {"O 2p": 61, "Co 3d": 32, "Mn 3d": 3, "Sr 4d": 2, "the rest": 2}, "shares_within_0.3_eV_of_the_conduction_band_bottom_percent": {"Mn 3d": 55, "O 2p": 33, "Sr 4d": 5, "Co 3d": 1, "the rest": 6}, "shares_of_the_highest_filled_state_percent": {"O 2p": 57, "Co 3d": 39, "Sr 4d": 1, "Mn 3d": 1, "the rest": 1}, "shares_of_the_lowest_empty_state_percent": {"Mn 3d": 53, "O 2p": 33, "Sr 4d": 7, "Co 3d": 1, "the rest": 5}, "other_spins_edge_below_the_valence_band_top_eV": 0.0, "other_spins_edge_above_the_conduction_band_bottom_eV": 0.0, "top_and_bottom_have_opposite_spins": false}, "structure": {"cell": {"a": 7.796, "b": 9.582, "c": 9.584, "alpha": 60.03, "beta": 89.94, "gamma": 89.97}, "sites": [["Sr", "1a", 0, 0, 0], ["Sr", "1a", 0.0004, 0.2844, 0.3549], ["Sr", "1a", 0.2467, 0.974, 0.3633], ["Sr", "1a", 0.249, 0.6487, 0.0162], ["Sr", "1a", 0.2498, 0.3028, 0.6912], ["Sr", "1a", 0.4962, 0.3105, 0.3807], ["Sr", "1a", 0.4962, 0.9505, 0.025], ["Sr", "1a", 0.4976, 0.6658, 0.6656], ["Sr", "1a", 0.7473, 0.3346, 0.691], ["Sr", "1a", 0.7482, 0.618, 0.0471], ["Sr", "1a", 0.7499, 0.974, 0.3326], ["Sr", "1a", 0.9992, 0.6418, 0.7141], ["Co", "1a", 0.5089, 0.3069, 0.0285], ["Co", "1a", 0.746, 0.9807, 0.6897], ["Co", "1a", 0.9878, 0.637, 0.3573], ["Mn", "1a", 0.0851, 0.9755, 0.6894], ["Mn", "1a", 0.1736, 0.3095, 0.0222], ["Mn", "1a", 0.323, 0.6429, 0.3564], ["Mn", "1a", 0.4114, 0.9748, 0.6903], ["Mn", "1a", 0.6531, 0.6427, 0.3564], ["Mn", "1a", 0.8435, 0.3089, 0.0227], ["O", "1a", 0.0064, 0.4562, 0.0392], ["O", "1a", 0.0066, 0.1459, 0.17], ["O", "1a", 0.0066, 0.3251, 0.8597], ["O", "1a", 0.1857, 0.4796, 0.371], ["O", "1a", 0.1861, 0.6582, 0.504], ["O", "1a", 0.1871, 0.7914, 0.1935], ["O", "1a", 0.2479, 0.9757, 0.8414], ["O", "1a", 0.249, 0.1273, 0.5382], ["O", "1a", 0.2487, 0.824, 0.6898], ["O", "1a", 0.3098, 0.472, 0.8739], ["O", "1a", 0.3105, 0.1615, 0.0072], ["O", "1a", 0.3108, 0.2952, 0.1854], ["O", "1a", 0.49, 0.4953, 0.5197], ["O", "1a", 0.4903, 0.6258, 0.2096], ["O", "1a", 0.4902, 0.8055, 0.3403], ["O", "1a", 0.548, 0.8111, 0.8464], ["O", "1a", 0.5497, 0.1315, 0.6984], ["O", "1a", 0.5508, 0.9821, 0.5276], ["O", "1a", 0.7047, 0.2932, 0.1903], ["O", "1a", 0.7057, 0.1579, 0.0067], ["O", "1a", 0.7056, 0.4753, 0.8719], ["O", "1a", 0.7909, 0.6586, 0.5073], ["O", "1a", 0.7914, 0.7935, 0.19], ["O", "1a", 0.7919, 0.4749, 0.3724], ["O", "1a", 0.9449, 0.1382, 0.6816], ["O", "1a", 0.946, 0.8205, 0.8515], ["O", "1a", 0.9489, 0.9676, 0.5335]], "relaxed_in": "r²SCAN+U (U = 2.3 eV on Co and 1.7 eV on Mn)", "starting_structure": "a calculated one from the Materials Project"}, "ground_state": {"method": "r²SCAN+U", "program": "our DFT code", "energy_above_hull_meV_per_atom": 0, "magnetic_order": "ferrimagnetic", "kind_of_order_is_decided_in_this_method": false}, "notes_on_the_results": {"notes": ["The remaining notes are on the crystal's structure and ground state.", "The crystal's structure is within 0.1 Å of space group C2.", "The crystal's relaxation began in space group P321 with 48 atoms in the primitive cell, and didn't keep that symmetry.", "The magnetic order is undecided, since the lowest states are too close to rank with confidence.", "The electrons with a U may settle in several states, and this is the lowest that a search found in this cell."]}, "run_times": {"this_property": ["Our DFT code, r²SCAN+U single point with density of states, 2 runs (48 atoms, 36 k-points, 7×7×7 k-mesh for the density of states, spin-polarised): 25 to 27 min each on 16 vCPUs (AMD EPYC).", "Of these, the runs added for the analysis of the shells (methods run: r²SCAN+U) used 6.6 vCPU-hours.", "Of these, the runs added for the analysis of the band edges (methods run: r²SCAN+U) used 7.2 vCPU-hours.", "A calculation may also rest on runs that weren't added for it."]}}